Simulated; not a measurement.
{"formula": "Ba2YTiO6", "space_group": "Fm-3m", "property": "magnetic moments under pressure", "method": {"name": "r²SCAN, from cells of slightly less and more volume with the shape and atoms relaxed, at 0 K", "program": "dft", "known_error": "In our tests of r²SCAN on three strongly magnetic metals, the net moment's fall with pressure was within 12% of the measured one in two of them, but three times too small in YFe₂, and in 29 crystals whose d ln m/d ln V was 1 or more, another meta-GGA found no magnetic order in half, and typically differed by a factor of two in the rest."}, "notes": ["The remaining notes are on the crystal's structure and ground state.", "r²SCAN can give a metal moments that are too large, or that the real one lacks, and can choose the wrong order."], "caution": "The crystal's structure or ground state is in some doubt; see the notes after the results.", "structure": {"cell": {"a": 8.39}, "sites": [["Ba", "8c", 0.25, 0.25, 0.25], ["Y", "4a", 0, 0, 0], ["Ti", "4b", 0.5, 0.5, 0.5], ["O", "24e", 0.2659, 0, 0]], "relaxed_in": "r²SCAN", "starting_structure": "a calculated one from the Alexandria database"}, "values": {"log_moment_slope_with_log_volume": 0.41, "hydrostatic_bulk_modulus_GPa": 138}, "ground_state": {"method": "r²SCAN", "program": "dft", "energy_above_hull_meV_per_atom": 74, "magnetic_order": "ferromagnetic"}, "notes_on_the_results": {"notes": ["With 2% less and more volume (steps of 0.02 in ln V), and the shape and atoms relaxed, in the same magnetic order, the pressure changes by +2.89 and −2.65 GPa, which is a bulk modulus of 138 GPa.", "The integral of the spin density's size, which is 0.13 μB per atom, changes by −0.82% when squeezed and by +0.81% when stretched, so d ln m/d ln V is 0.41. The net moment doesn't change.", "The remaining notes are on the crystal's structure and ground state.", "The crystal's carriers and moments are those of holes in its anions' p bands. A functional without exact exchange spreads such holes too far, and so can a hybrid on the same symmetric structure. A real crystal would probably trap them, on single anions or in bonds between two, and not be a magnetic metal."]}, "run_times": {"this_property": ["r²SCAN relaxation in a fixed cell, 3 runs (10 atoms, 9×9×9 k-mesh, spin-polarised): from 6 s (1 step) to 21 s (3 steps) on 16 vCPUs (Intel Xeon), summing to 40 s."]}}